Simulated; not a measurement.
{"formula": "NiSnS", "space_group": "Pca2_1", "property": "plasma frequency and Fermi velocity", "method": {"name": "r²SCAN", "program": "The DFT code and BoltzTraP2 26.3.1", "known_error": "In our tests on 28 metals, its plasma frequencies missed the measured ones by 13% in the median and were mostly too high, most of all in the magnets Fe and FeSn, at 1.7 and 2.6 times the measured."}, "notes": ["BoltzTraP2 interpolated the bands from 432 irreducible k-points. The sums over the Fermi surface are at 300 K, without spin–orbit coupling. The plasma frequency is Drude's, unscreened. All electrons are taken to have one mean free path λ, which isn't calculated. Correlations that make electrons heavier are left out."], "caution": "Some of these results are doubtful; see the notes after them.", "values": {"plasma_frequency_eV": 0.84, "rms_fermi_velocity_1e5_m_per_s": 2.15, "resistivity_times_mean_free_path_1e-16_ohm_m2": 157, "lowest_plasma_frequency_eV": 0.63, "highest_plasma_frequency_eV": 1.03, "resistivity_times_mean_free_path_along_best_axis_1e-16_ohm_m2": 111, "resistivity_times_mean_free_path_along_worst_axis_1e-16_ohm_m2": 264}, "structure": {"cell": {"a": 5.903, "b": 5.883, "c": 5.884}, "sites": [["Ni", "4a", 0.0193, 0.219, 0], ["Sn", "4a", 0.1227, 0.6324, 0.1163], ["S", "4a", 0.1266, 0.1219, 0.366]], "relaxed_in": "r²SCAN", "starting_structure": "a calculated one from the Alexandria database"}, "ground_state": {"method": "r²SCAN", "program": "dft", "energy_above_hull_meV_per_atom": 6, "magnetic_order": "none"}, "notes_on_the_results": {"notes": ["The plasma frequency is 1.03 eV along b, 0.82 along c and 0.63 along a, with a root mean square of 0.84. On their own k-mesh, these sums have 0.10 states per eV and atom at the Fermi level.", "The resistivity times λ is 111 × 10⁻¹⁶ Ω m² along b, 157 along c and 264 along a, with a harmonic mean of 157.", "In this method it has few carriers, whose number rests on a slight overlap of the bands, so these figures are only rough.", "The remaining notes are on the crystal's structure and ground state.", "The crystal lies 6 meV per atom above another structure of this formula, one built by analogy with a form of PtSnS, in space group P2_13.", "The ground state's bands, in r²SCAN, touch or overlap only slightly, and that functional can close a real gap."]}, "run_times": {"this_property": ["r²SCAN single point with band energies, 5 runs (12 atoms, 250 k-points): from 8 s (bands at 75 k-points) to 34 s (bands at 320 k-points) on 16 vCPUs (AMD EPYC), summing to 1.9 min.", "BoltzTraP2, band interpolation and Boltzmann transport, 3 runs (12 atoms, 6 bands): from 2 s (75 irreducible k-points) to 3 s (432 irreducible k-points) on 4 vCPUs (AMD EPYC), summing to 7 s.", "Together these used 31 vCPU-minutes."]}}